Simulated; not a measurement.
{"formula": "Cu2V2O7", "space_group": "C2/c", "property": "infrared spectrum", "method": {"name": "r²SCAN, from the harmonic vibrations at Γ and the Born charges, with those charges from Berry phases, and with the electronic permittivity in HSE06", "program": "dft", "known_error": "In our tests of r²SCAN on 200 measured infrared and Raman lines of 41 crystals, half of the frequencies were within 1.6% and nine in ten within 7%, soft ones worst, but no intensity was compared with a measurement; none of those tests was on a magnet."}, "notes": ["In our tests HSE06's electronic permittivity was 5% below the measured one in MnO, and 7 to 25% below PBEsol+U's in four oxides.", "By symmetry, the optical modes are 16Ag + 17Bg, seen in Raman spectra alone; and 15Au + 15Bu, seen in infrared spectra alone.", "Only a few kinds of bond are examined in naming a mode's motion, so it may also stretch others.", "The lines are at their harmonic, transverse frequencies. Stability away from Γ wasn't calculated. Intensities are areas, averaged over directions and for a mole of the formula as it's written. A relative one has the largest as 100, and is null where symmetry forbids the line. Brackets give the direction of the field that is absorbed. Only the main shares of the kinetic energy are given.", "The remaining notes are on the crystal's structure and ground state.", "r²SCAN can choose the wrong magnetic order, or give one to a crystal that really has none."], "caution": "Some of these results are doubtful; see the notes after them.", "values": {"infrared_active_lines": 30, "strongest_line_cm-1": 755, "its_intensity_km_per_mol": 3484, "total_intensity_km_per_mol": 10931, "highest_polar_longitudinal_frequency_cm-1": 1020, "lines": [{"frequency_cm-1": 65, "symmetry": "Au (∥ b)", "relative_intensity": 0, "raman_active": false, "kinetic_energy": "O 80%, V 16%", "motion": "bends V₂O₇ groups"}, {"frequency_cm-1": 79, "symmetry": "Bu (⊥ b)", "relative_intensity": 1, "raman_active": false, "kinetic_energy": "O 66%, Cu 26%", "motion": "bends V₂O₇ groups"}, {"frequency_cm-1": 81, "symmetry": "Bg", "relative_intensity": null, "raman_active": true, "kinetic_energy": "O 51%, V 43%", "motion": "shifts V₂O₇ groups"}, {"frequency_cm-1": 82, "symmetry": "Ag", "relative_intensity": null, "raman_active": true, "kinetic_energy": "O 71%, V 22%", "motion": "bends V₂O₇ groups"}, {"frequency_cm-1": 88, "symmetry": "Au (∥ b)", "relative_intensity": 0, "raman_active": false, "kinetic_energy": "Cu 85%"}, {"frequency_cm-1": 91, "symmetry": "Ag", "relative_intensity": null, "raman_active": true, "kinetic_energy": "O 80%"}, {"frequency_cm-1": 101, "symmetry": "Bg", "relative_intensity": null, "raman_active": true, "kinetic_energy": "O 63%, Cu 26%"}, {"frequency_cm-1": 116, "symmetry": "Bu (⊥ b)", "relative_intensity": 0, "raman_active": false, "kinetic_energy": "Cu 46%, O 36%, V 18%"}, {"frequency_cm-1": 117, "symmetry": "Bg", "relative_intensity": null, "raman_active": true, "kinetic_energy": "Cu 68%, O 29%"}, {"frequency_cm-1": 117, "symmetry": "Ag", "relative_intensity": null, "raman_active": true, "kinetic_energy": "Cu 86%"}, {"frequency_cm-1": 146, "symmetry": "Bg", "relative_intensity": null, "raman_active": true, "kinetic_energy": "Cu 64%, O 24%"}, {"frequency_cm-1": 154, "symmetry": "Bu (⊥ b)", "relative_intensity": 2, "raman_active": false, "kinetic_energy": "O 45%, Cu 40%, V 16%"}, {"frequency_cm-1": 165, "symmetry": "Bg", "relative_intensity": null, "raman_active": true, "kinetic_energy": "O 75%, V 24%", "motion": "turns V₂O₇ groups"}, {"frequency_cm-1": 179, "symmetry": "Ag", "relative_intensity": null, "raman_active": true, "kinetic_energy": "Cu 53%, V 24%, O 23%"}, {"frequency_cm-1": 182, "symmetry": "Au (∥ b)", "relative_intensity": 0, "raman_active": false, "kinetic_energy": "Cu 51%, O 35%"}, {"frequency_cm-1": 198, "symmetry": "Ag", "relative_intensity": null, "raman_active": true, "kinetic_energy": "Cu 58%, O 23%, V 19%"}, {"frequency_cm-1": 202, "symmetry": "Au (∥ b)", "relative_intensity": 0, "raman_active": false, "kinetic_energy": "O 60%, V 33%", "motion": "turns V₂O₇ groups"}, {"frequency_cm-1": 213, "symmetry": "Au (∥ b)", "relative_intensity": 2, "raman_active": false, "kinetic_energy": "O 66%, Cu 31%", "motion": "bends V₂O₇ groups"}, {"frequency_cm-1": 219, "symmetry": "Bu (⊥ b)", "relative_intensity": 0, "raman_active": false, "kinetic_energy": "O 68%, V 24%", "motion": "bends V₂O₇ groups"}, {"frequency_cm-1": 221, "symmetry": "Ag", "relative_intensity": null, "raman_active": true, "kinetic_energy": "O 85%", "motion": "bends V₂O₇ groups"}, {"frequency_cm-1": 222, "symmetry": "Bg", "relative_intensity": null, "raman_active": true, "kinetic_energy": "O 63%, Cu 23%", "motion": "bends V₂O₇ groups"}, {"frequency_cm-1": 244, "symmetry": "Bu (⊥ b)", "relative_intensity": 0, "raman_active": false, "kinetic_energy": "O 57%, Cu 33%"}, {"frequency_cm-1": 255, "symmetry": "Ag", "relative_intensity": null, "raman_active": true, "kinetic_energy": "O 57%, V 30%", "motion": "bends V₂O₇ groups"}, {"frequency_cm-1": 257, "symmetry": "Au (∥ b)", "relative_intensity": 0, "raman_active": false, "kinetic_energy": "O 77%", "motion": "bends V₂O₇ groups"}, {"frequency_cm-1": 262, "symmetry": "Bg", "relative_intensity": null, "raman_active": true, "kinetic_energy": "O 55%, V 26%, Cu 19%", "motion": "bends V₂O₇ groups"}, {"frequency_cm-1": 271, "symmetry": "Bg", "relative_intensity": null, "raman_active": true, "kinetic_energy": "Cu 42%, O 42%, V 16%"}, {"frequency_cm-1": 278, "symmetry": "Au (∥ b)", "relative_intensity": 0, "raman_active": false, "kinetic_energy": "O 40%, V 39%, Cu 21%", "motion": "bends V₂O₇ groups"}, {"frequency_cm-1": 297, "symmetry": "Bu (⊥ b)", "relative_intensity": 4, "raman_active": false, "kinetic_energy": "O 75%", "motion": "bends V₂O₇ groups"}, {"frequency_cm-1": 298, "symmetry": "Bg", "relative_intensity": null, "raman_active": true, "kinetic_energy": "O 96%", "motion": "bends V₂O₇ groups"}, {"frequency_cm-1": 302, "symmetry": "Bu (⊥ b)", "relative_intensity": 0, "raman_active": false, "kinetic_energy": "O 88%", "motion": "bends V₂O₇ groups"}, {"frequency_cm-1": 306, "symmetry": "Ag", "relative_intensity": null, "raman_active": true, "kinetic_energy": "O 65%, Cu 25%", "motion": "bends V₂O₇ groups"}, {"frequency_cm-1": 327, "symmetry": "Bu (⊥ b)", "relative_intensity": 1, "raman_active": false, "kinetic_energy": "O 73%, V 22%", "motion": "bends V₂O₇ groups"}, {"frequency_cm-1": 349, "symmetry": "Ag", "relative_intensity": null, "raman_active": true, "kinetic_energy": "O 65%, V 24%", "motion": "bends V₂O₇ groups"}, {"frequency_cm-1": 354, "symmetry": "Au (∥ b)", "relative_intensity": 0, "raman_active": false, "kinetic_energy": "O 83%", "motion": "bends V₂O₇ groups"}, {"frequency_cm-1": 357, "symmetry": "Bg", "relative_intensity": null, "raman_active": true, "kinetic_energy": "O 45%, V 28%, Cu 27%"}, {"frequency_cm-1": 358, "symmetry": "Bu (⊥ b)", "relative_intensity": 4, "raman_active": false, "kinetic_energy": "O 48%, V 29%, Cu 23%"}, {"frequency_cm-1": 370, "symmetry": "Bg", "relative_intensity": null, "raman_active": true, "kinetic_energy": "O 64%, V 31%", "motion": "bends V₂O₇ groups"}, {"frequency_cm-1": 376, "symmetry": "Au (∥ b)", "relative_intensity": 1, "raman_active": false, "kinetic_energy": "O 73%, Cu 15%", "motion": "bends V₂O₇ groups"}, {"frequency_cm-1": 378, "symmetry": "Ag", "relative_intensity": null, "raman_active": true, "kinetic_energy": "O 68%, Cu 22%", "motion": "stretches Cu–O"}, {"frequency_cm-1": 402, "symmetry": "Ag", "relative_intensity": null, "raman_active": true, "kinetic_energy": "O 77%, V 19%", "motion": "bends V₂O₇ groups"}, {"frequency_cm-1": 410, "symmetry": "Bg", "relative_intensity": null, "raman_active": true, "kinetic_energy": "O 84%", "motion": "bends V₂O₇ groups"}, {"frequency_cm-1": 420, "symmetry": "Au (∥ b)", "relative_intensity": 2, "raman_active": false, "kinetic_energy": "O 69%, Cu 24%", "motion": "bends V₂O₇ groups"}, {"frequency_cm-1": 422, "symmetry": "Bu (⊥ b)", "relative_intensity": 3, "raman_active": false, "kinetic_energy": "O 84%", "motion": "bends V₂O₇ groups"}, {"frequency_cm-1": 454, "symmetry": "Bg", "relative_intensity": null, "raman_active": true, "kinetic_energy": "O 89%", "motion": "bends V₂O₇ groups"}, {"frequency_cm-1": 485, "symmetry": "Ag", "relative_intensity": null, "raman_active": true, "kinetic_energy": "O 84%", "motion": "bends V₂O₇ groups"}, {"frequency_cm-1": 500, "symmetry": "Bu (⊥ b)", "relative_intensity": 0, "raman_active": false, "kinetic_energy": "O 86%", "motion": "bends V₂O₇ groups"}, {"frequency_cm-1": 503, "symmetry": "Au (∥ b)", "relative_intensity": 6, "raman_active": false, "kinetic_energy": "O 91%", "motion": "bends V₂O₇ groups"}, {"frequency_cm-1": 572, "symmetry": "Ag", "relative_intensity": null, "raman_active": true, "kinetic_energy": "O 55%, V 45%", "motion": "stretches V–O symmetrically"}, {"frequency_cm-1": 574, "symmetry": "Au (∥ b)", "relative_intensity": 1, "raman_active": false, "kinetic_energy": "O 55%, V 44%", "motion": "stretches V–O symmetrically"}, {"frequency_cm-1": 670, "symmetry": "Bu (⊥ b)", "relative_intensity": 87, "raman_active": false, "kinetic_energy": "O 74%, V 26%", "motion": "stretches V–O"}, {"frequency_cm-1": 708, "symmetry": "Bg", "relative_intensity": null, "raman_active": true, "kinetic_energy": "O 80%, V 20%", "motion": "stretches V–O antisymmetrically"}, {"frequency_cm-1": 726, "symmetry": "Au (∥ b)", "relative_intensity": 4, "raman_active": false, "kinetic_energy": "O 68%, V 32%", "motion": "stretches V–O antisymmetrically"}, {"frequency_cm-1": 755, "symmetry": "Bu (⊥ b)", "relative_intensity": 100, "raman_active": false, "kinetic_energy": "O 69%, V 31%", "motion": "stretches V–O antisymmetrically"}, {"frequency_cm-1": 790, "symmetry": "Ag", "relative_intensity": null, "raman_active": true, "kinetic_energy": "O 74%, V 26%", "motion": "stretches V–O antisymmetrically"}, {"frequency_cm-1": 833, "symmetry": "Au (∥ b)", "relative_intensity": 44, "raman_active": false, "kinetic_energy": "O 74%, V 26%", "motion": "stretches V–O"}, {"frequency_cm-1": 836, "symmetry": "Bu (⊥ b)", "relative_intensity": 1, "raman_active": false, "kinetic_energy": "O 82%, V 18%", "motion": "stretches V–O antisymmetrically"}, {"frequency_cm-1": 845, "symmetry": "Ag", "relative_intensity": null, "raman_active": true, "kinetic_energy": "O 75%, V 25%", "motion": "stretches V–O antisymmetrically"}, {"frequency_cm-1": 854, "symmetry": "Bg", "relative_intensity": null, "raman_active": true, "kinetic_energy": "O 84%, V 15%", "motion": "stretches V–O"}, {"frequency_cm-1": 885, "symmetry": "Bg", "relative_intensity": null, "raman_active": true, "kinetic_energy": "O 76%, V 24%", "motion": "stretches V–O antisymmetrically"}, {"frequency_cm-1": 931, "symmetry": "Ag", "relative_intensity": null, "raman_active": true, "kinetic_energy": "O 86%", "motion": "stretches V–O"}, {"frequency_cm-1": 937, "symmetry": "Au (∥ b)", "relative_intensity": 33, "raman_active": false, "kinetic_energy": "O 83%, V 17%", "motion": "stretches V–O"}, {"frequency_cm-1": 950, "symmetry": "Bu (⊥ b)", "relative_intensity": 13, "raman_active": false, "kinetic_energy": "O 83%, V 17%", "motion": "stretches V–O"}, {"frequency_cm-1": 967, "symmetry": "Bg", "relative_intensity": null, "raman_active": true, "kinetic_energy": "O 81%, V 19%", "motion": "stretches V–O"}]}, "structure": {"cell": {"a": 7.75, "b": 7.951, "c": 10.087, "beta": 109.86}, "sites": [["Cu", "8f", 0.1889, 0.0714, 0.4856], ["V", "8f", 0.2211, 0.2797, 0.7861], ["O", "4e", 0, 0.6307, 0.25], ["O", "8f", 0.1237, 0.0903, 0.1023], ["O", "8f", 0.2741, 0.405, 0.1371], ["O", "8f", 0.2394, 0.2512, 0.3731]], "relaxed_in": "r²SCAN", "starting_structure": "a calculated one from the Materials Project"}, "ground_state": {"method": "r²SCAN", "program": "dft", "energy_above_hull_meV_per_atom": 0, "magnetic_order": "antiferromagnetic"}, "notes_on_the_results": {"notes": ["The second strongest line, at 670 cm⁻¹, is 87% as strong as the strongest, so a small error could make them change places.", "The Born charges, as means over directions and each element's atoms, are 2.25 for Cu, 4.45 for V and −1.92 for O. A line's dipole needn't follow from the mean Born charges, since their principal values run from 1.56 to 2.60 for Cu and from −5.29 to −0.44 for O.", "The remaining notes are on the crystal's structure and ground state.", "The crystal's relaxation moved far from the starting structure.", "Without a U, the gap in r²SCAN of a compound with moments on an open d shell can be several times too narrow."]}, "run_times": {"this_property": ["r²SCAN finite-difference Γ-point phonons with their ground state (22 atoms, 75 k-points, spin-polarised): 12 min on 16 vCPUs (AMD EPYC).", "r²SCAN single point with Berry-phase polarisation, 35 runs (22 atoms, 196 k-points, spin-polarised): 30 s to 2.8 min each on 16 vCPUs, summing to 57 min.", "HSE06 single point (22 atoms, 32 k-points, spin-polarised): 63 s on 16 vCPUs (AMD EPYC).", "HSE06 DFPT permittivity and Born charges with their ground state (22 atoms, 32 k-points, further k-points of its own for the field's response, spin-polarised): 18 min on 32 vCPUs (Intel Xeon).", "Together these used 28 vCPU-hours."]}}